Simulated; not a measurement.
{"formula": "Bi2Te3", "space_group": "R-3m", "property": "shifts of the vibrations at Γ with pressure", "method": {"name": "harmonic modes at Γ, from force constants by displacements in r²SCAN+rVV10, in cells with 2% less and more volume, with the shape and atoms relaxed", "program": "The DFT code, with our own scripts for the modes and their slopes", "known_error": "In our tests on 14 insulators without moments, half of 62 measured slopes, all under 10 cm⁻¹ per GPa, were met within 0.4, and nine in ten within 1.1."}, "notes": ["A Grüneisen parameter is −d ln ν/d ln V, and a slope is that times the frequency over the bulk modulus, both at zero pressure and 0 K.", "Under 50 cm⁻¹ neither a Grüneisen parameter nor a slope counts as a value, since a small error in the forces can change them much.", "In our tests, two codes' Grüneisen parameters differed by up to 0.15 for lines above 170 cm⁻¹, and mostly by up to 0.4 for those from 90 to 150, and none under 90 was compared. For a line near 90 cm⁻¹ that pressure softens fast, they were −5.9 and −4.4.", "Polar modes are taken at their transverse frequencies.", "The vibrations are calculated without spin–orbit coupling, which can shift them with such heavy atoms.", "The remaining notes are on the crystal's structure and ground state.", "The ground state's two gaps alone don't show whether spin–orbit coupling has inverted the bands.", "Without spin–orbit coupling, the gap in r²SCAN+rVV10 of a compound of Pb, Bi or Po can be far wider than the real one, as it is in PbTe and Bi₂Te₃.", "With spin–orbit coupling a gap in r²SCAN+rVV10 is usually too narrow, unless the bands are inverted, so it needn't be nearer the real one than the gap without."], "caution": "The crystal's structure or ground state is in some doubt; see the notes after the results.", "values": {"highest_mode_slope_cm-1_per_GPa": 2.2, "highest_mode_gruneisen_parameter": 0.4, "least_gruneisen_parameter_of_modes_from_50_cm-1": 0.2, "modes": [{"frequency_cm-1": 39, "symmetry": "Eg", "allowed_in": "Raman", "gruneisen_parameter": null, "slope_cm-1_per_GPa": null, "kinetic_energy_and_motion": "Bi 72%, Te 28%"}, {"frequency_cm-1": 61, "symmetry": "A1g", "allowed_in": "Raman", "gruneisen_parameter": 1.8, "slope_cm-1_per_GPa": 3.9, "kinetic_energy_and_motion": "Bi 54%, Te 46%"}, {"frequency_cm-1": 65, "symmetry": "Eu", "allowed_in": "infrared", "gruneisen_parameter": 1.7, "slope_cm-1_per_GPa": 4.1, "kinetic_energy_and_motion": "Te 56%, Bi 44%; stretches Bi–Te"}, {"frequency_cm-1": 103, "symmetry": "Eu", "allowed_in": "infrared", "gruneisen_parameter": 0.5, "slope_cm-1_per_GPa": 1.7, "kinetic_energy_and_motion": "Te 96%"}, {"frequency_cm-1": 110, "symmetry": "A2u", "allowed_in": "infrared", "gruneisen_parameter": 0.3, "slope_cm-1_per_GPa": 1.1, "kinetic_energy_and_motion": "Te 95%; stretches Bi–Te"}, {"frequency_cm-1": 110, "symmetry": "Eg", "allowed_in": "Raman", "gruneisen_parameter": 1.0, "slope_cm-1_per_GPa": 3.9, "kinetic_energy_and_motion": "Te 72%, Bi 28%"}, {"frequency_cm-1": 136, "symmetry": "A2u", "allowed_in": "infrared", "gruneisen_parameter": 0.2, "slope_cm-1_per_GPa": 1.1, "kinetic_energy_and_motion": "Te 57%, Bi 43%; stretches Bi–Te"}, {"frequency_cm-1": 146, "symmetry": "A1g", "allowed_in": "Raman", "gruneisen_parameter": 0.4, "slope_cm-1_per_GPa": 2.2, "kinetic_energy_and_motion": "Te 54%, Bi 46%"}], "bulk_modulus_GPa": 27, "percent_change_of_axes_for_1_percent_of_volume": {"a": 0.17, "c": 0.65}}, "measured": ["The measured highest Raman-active phonon that isn't an LO mode is 134 cm⁻¹, by Raman scattering, on a single crystal (Richter et al., Physica Status Solidi B, 1977).", "A measured frequency includes anharmonicity, which a harmonic one leaves out, and a mode that the measurement doesn't see can lie higher.", "Measured: bulk modulus 32.5 GPa (alpha, rhombohedral tetradymite).", "Measured: bulk modulus 28.1 GPa (powder, equation-of-state fit below 3.2 GPa)."], "structure": {"cell": {"a": 4.393, "c": 31.47}, "sites": [["Bi", "6c", 0, 0, 0.3982], ["Te", "3a", 0, 0, 0], ["Te", "6c", 0, 0, 0.2141]], "relaxed_in": "r²SCAN+rVV10", "starting_structure": "a measured one from the Crystallography Open Database"}, "ground_state": {"method": "r²SCAN+rVV10", "program": "dft", "energy_above_hull_meV_per_atom": 0, "magnetic_order": "none"}, "notes_on_the_results": {"notes": ["This crystal's measured slopes, matched by symmetry and frequency, are from Pradhan et al. (arXiv:1111.6284). A measured slope is often that of a straight line over several GPa, which can differ much from the slope at zero pressure, and from one experiment to another.", "A separate calculation of its harmonic spectrum, by frozen waves, found no imaginary mode at its own wavevectors.", "The remaining notes are on the crystal's structure and ground state.", "Learned potentials relaxed some other structures of this formula and put them higher, and DFT didn't calculate them, so one may still be lower."]}, "run_times": {"this_property": ["r²SCAN+rVV10 relaxation in a fixed cell, 7 runs (5 atoms, 338 k-points): from 5 s (1 step) to 26 s (3 steps) on 16 vCPUs, summing to 2.0 min.", "r²SCAN+rVV10 finite-difference Γ-point phonons with their ground state, 4 runs (5 atoms): from 53 s (338 k-points) to 3.4 min (968 k-points) on 16 vCPUs (AMD EPYC), summing to 8.3 min.", "Together these used 2.8 vCPU-hours."]}}